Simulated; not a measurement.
{"material": "amorphous Si₉₂Ti₈ oxide", "family": "silicate glasses and oxynitrides", "design": {"base": "Si", "second": "Ti", "second_percent": 8, "third": null, "third_percent": 0, "fourth": null, "fourth_percent": 0, "nitrogen": 0}, "nominal_atomic_percent": {"O": 66.67, "Si": 30.67, "Ti": 2.67}, "method": "One cell of this glass, which learned potentials quenched from the melt and DFT then relaxed. One cell's values scatter about the glass's. Springs kept the hot anions from pairing. So fast a quench leaves more disorder than a real glass has, and the composition may really crystallise or unmix. VASP then calculated the cells in r²SCAN+rVV10 at one k-point, without spin. A cell counts as relaxed if no force is over 0.15 eV/Å. A learned potential proposes how the ions follow a strain or a field, and directions in which it slides are pinned. That can leave one cell's modulus a fifth too high. The moduli are Voigt's averages, an upper bound. Neighbours are counted within 1.32 times the cation's usual distance to its three nearest anions, and their means are over the cations. The mean bond length averages each kind of bond's median. The formation energy is from the elements' crystals and molecules, whose runs had their own cutoff and k-meshes, with no correction. The electrons' responses are plain r²SCAN's. The spectrum is of independent electrons on a finer mesh, with the empty bands raised by HSE06's shift. Tauc's line is fitted where α is 30,000 to 100,000 per cm, and no gap is given where it ends well below the cells' lowest transitions. The index is at 633 nm, from ε∞ in a finite field, with that spectrum's dispersion.", "check_against_measurements": {"summary": "Against measurements on dense films and bulk glasses of oxides and oxynitrides, this method's mean error, and its root-mean-square error in a change, were: density 1% low and 5% (45 cases); Young's modulus 18% low and 21% (29 cases); index 1% high and 3% (34 cases); dielectric constant κ 3% low and 37% (76 cases); Tauc gap 13% low and 23% (31 cases, and 1 with no value). Over amorphous materials of all sorts, they were 1% high and 2% for 50 bond lengths, and 1% high and 13% for 53 coordination numbers. No formation energy or thermal conductivity was compared.", "properties": {"density": {"bar": "met", "least_change_taken_as_resolved": "12%"}, "Young's modulus": {"bar": "missed, with an error in a change of 21% (23% among films), against a bar of 11% and 64% for predicting no change", "least_change_taken_as_resolved": "26%"}, "refractive index": {"bar": "missed, with an error in a change of 4.1% among films, against a bar of 3.5% and 19% for predicting no change", "least_change_taken_as_resolved": "7%"}, "dielectric constant κ": {"bar": "missed, with an error in a change of 37% (45% among films), against a bar of 15% and 90% for predicting no change", "least_change_taken_as_resolved": "57%"}, "Tauc gap": {"bar": "missed, with an error in a change of 23%, against a bar of 9% and 39% for predicting no change", "least_change_taken_as_resolved": "26%"}, "mean bond length": {"bar": "missed, with an error in a change of 2.7% among films, against a bar of 2% and 22% for predicting no change", "least_change_taken_as_resolved": "4%"}, "mean coordination number": {"bar": "missed, with an error in a change of 13% (15% among films), against a bar of 10% and 69% for predicting no change", "least_change_taken_as_resolved": "17%"}}}, "atoms_in_the_cell": {"O": 68, "Si": 31, "Ti": 3}, "density_g_per_cm3": 2.252, "youngs_modulus_gpa": 64.661, "mean_coordination": 4.0, "mean_bond_length_angstrom": 1.64, "formation_energy_ev_per_atom": -2.989, "static_dielectric_constant": 3.988, "refractive_index": 1.5, "tauc_gap_ev": 5.182, "bulk_modulus_gpa": 37.711, "shear_modulus_gpa": 26.626, "electronic_dielectric_constant": 2.22, "hse06_gap_between_levels_at_gamma_ev": 5.723, "failures": [], "structure_from_the_learned_potential": {"cubic_cell_side_angstrom": 11.564, "positions_angstrom": {"O": [[0.511, 2.756, 10.019], [6.932, 4.7, 7.508], [4.74, 8.039, 8.436], [10.93, 5.415, 4.957], [7.848, 7.74, 5.9], [11.287, 7.464, 3.34], [8.636, 7.087, 3.507], [0.586, 5.414, 7.316], [10.588, 10.568, 9.27], [0.702, 3.136, 1.024], [2.179, 3.698, 4.773], [1.934, 10.709, 6.973], [3.535, 10.786, 2.919], [2.873, 1.757, 3.342], [10.056, 4.258, 2.036], [2.221, 4.504, 10.951], [0.193, 8.512, 10.691], [1.833, 0.522, 1.369], [4.552, 6.449, 10.713], [2.136, 10.139, 11.269], [4.358, 0.731, 7.657], [6.17, 10.144, 7.675], [10.983, 11.172, 6.634], [10.455, 7.392, 6.651], [2.703, 8.133, 6.785], [2.313, 8.544, 9.272], [8.876, 0.536, 7.834], [4.085, 5.552, 4.006], [2.719, 1.28, 9.604], [11.26, 10.779, 0.303], [7.297, 8.433, 0.9], [6.338, 10.962, 0.507], [5.351, 4.055, 0.066], [4.477, 1.095, 1.322], [9.474, 5.031, 7.043], [0.783, 5.11, 2.709], [6.028, 7.236, 3.932], [7.55, 5.299, 5.061], [8.119, 4.407, 0.448], [3.571, 8.184, 3.282], [1.276, 1.153, 5.334], [9.305, 9.092, 11.033], [6.86, 2.012, 0.523], [2.209, 3.529, 8.214], [1.753, 6.373, 4.679], [2.503, 7.58, 0.229], [1.383, 9.592, 2.128], [8.327, 2.966, 5.977], [9.117, 9.531, 7.341], [2.774, 6.128, 8.671], [4.245, 10.457, 9.432], [1.853, 9.517, 4.657], [9.359, 6.655, 0.71], [0.225, 2.608, 3.473], [0.767, 1.368, 7.864], [6.479, 2.191, 7.827], [5.189, 1.1, 10.321], [4.615, 6.527, 1.697], [10.88, 4.807, 11.19], [9.616, 8.95, 2.032], [4.812, 4.052, 8.994], [9.767, 9.091, 4.759], [3.213, 5.198, 6.464], [6.495, 9.202, 10.086], [6.68, 0.46, 5.66], [4.775, 8.833, 0.447], [4.153, 10.095, 5.713], [7.233, 3.517, 9.868]], "Si": [[1.202, 10.684, 0.909], [1.576, 2.224, 8.937], [0.864, 0.32, 6.657], [2.135, 5.026, 7.652], [0.705, 3.888, 11.16], [4.105, 0.511, 9.256], [2.649, 9.582, 6.058], [10.719, 9.776, 10.678], [7.456, 6.84, 4.591], [2.598, 9.485, 3.217], [9.294, 8.445, 6.187], [5.418, 9.432, 8.917], [0.374, 6.118, 3.895], [8.898, 8.213, 0.769], [4.112, 7.361, 0.41], [6.259, 9.394, 0.114], [6.896, 3.516, 11.446], [8.08, 4.519, 6.377], [9.599, 5.042, 0.664], [9.904, 10.861, 7.818], [10.785, 5.806, 6.53], [3.217, 0.657, 2.22], [3.176, 7.664, 8.267], [5.713, 0.883, 0.288], [2.824, 5.172, 4.914], [1.629, 2.281, 4.235], [1.805, 8.636, 10.77], [0.002, 3.735, 2.337], [4.583, 6.908, 3.264], [6.317, 3.632, 8.553], [9.844, 8.184, 3.421]], "Ti": [[5.305, 11.219, 6.53], [7.722, 1.466, 6.774], [4.06, 4.723, 10.518]]}}, "structure_relaxed_by_dft": {"cubic_cell_side_angstrom": 11.573, "positions_angstrom": {"O": [[0.517, 2.755, 10.037], [6.942, 4.701, 7.515], [4.743, 8.045, 8.426], [10.95, 5.419, 4.961], [7.859, 7.752, 5.903], [11.3, 7.468, 3.338], [8.649, 7.096, 3.512], [0.59, 5.409, 7.325], [10.604, 10.58, 9.27], [0.704, 3.139, 1.033], [2.176, 3.705, 4.791], [1.942, 10.72, 6.981], [3.527, 10.804, 2.93], [2.868, 1.773, 3.339], [10.07, 4.279, 2.043], [2.225, 4.511, 10.964], [0.193, 8.522, 10.694], [1.828, 0.526, 1.371], [4.548, 6.456, 10.712], [2.14, 10.143, 11.286], [4.366, 0.719, 7.662], [6.177, 10.165, 7.684], [10.996, 11.182, 6.639], [10.471, 7.398, 6.65], [2.683, 8.137, 6.799], [2.333, 8.547, 9.295], [8.888, 0.547, 7.839], [4.087, 5.563, 4.014], [2.714, 1.264, 9.611], [11.27, 10.791, 0.294], [7.303, 8.45, 0.904], [6.325, 10.968, 0.498], [5.358, 4.07, 0.06], [4.47, 1.098, 1.314], [9.483, 5.037, 7.045], [0.796, 5.116, 2.714], [6.034, 7.245, 3.936], [7.56, 5.309, 5.067], [8.132, 4.405, 0.442], [3.577, 8.197, 3.286], [1.285, 1.151, 5.339], [9.312, 9.104, 11.037], [6.858, 2.012, 0.516], [2.216, 3.529, 8.235], [1.763, 6.383, 4.691], [2.497, 7.58, 0.241], [1.382, 9.601, 2.131], [8.341, 2.967, 5.976], [9.131, 9.54, 7.345], [2.772, 6.133, 8.683], [4.246, 10.454, 9.443], [1.852, 9.525, 4.663], [9.358, 6.665, 0.704], [0.22, 2.619, 3.487], [0.772, 1.372, 7.869], [6.485, 2.187, 7.824], [5.185, 1.1, 10.322], [4.612, 6.529, 1.7], [10.894, 4.811, 11.207], [9.631, 8.956, 2.028], [4.816, 4.06, 8.994], [9.779, 9.103, 4.759], [3.22, 5.196, 6.479], [6.491, 9.193, 10.095], [6.681, 0.474, 5.662], [4.771, 8.831, 0.446], [4.161, 10.08, 5.724], [7.232, 3.507, 9.874]], "Si": [[1.199, 10.694, 0.912], [1.577, 2.221, 8.952], [0.869, 0.321, 6.664], [2.138, 5.024, 7.668], [0.712, 3.891, 11.176], [4.103, 0.499, 9.259], [2.65, 9.585, 6.066], [10.727, 9.788, 10.68], [7.464, 6.849, 4.594], [2.597, 9.494, 3.222], [9.308, 8.454, 6.19], [5.422, 9.436, 8.919], [0.386, 6.128, 3.9], [8.904, 8.226, 0.765], [4.106, 7.357, 0.41], [6.254, 9.397, 0.114], [6.901, 3.519, 11.454], [8.09, 4.522, 6.381], [9.607, 5.051, 0.666], [9.913, 10.875, 7.821], [10.799, 5.81, 6.536], [3.213, 0.666, 2.221], [3.176, 7.668, 8.275], [5.707, 0.886, 0.282], [2.83, 5.175, 4.927], [1.627, 2.288, 4.244], [1.807, 8.639, 10.786], [0.004, 3.744, 2.343], [4.587, 6.917, 3.269], [6.32, 3.631, 8.554], [9.859, 8.192, 3.421]], "Ti": [[5.312, 11.225, 6.525], [7.728, 1.469, 6.767], [4.063, 4.727, 10.522]]}}, "run_times": ["melt and quench on the learned potential PET-MAD-S 1.6 (with VASP's single points, to correct its pressure), 4 runs (99 to 102 atoms): 5,130 to 5,673 s each on 4 vCPUs (AMD EPYC).", "r²SCAN+rVV10 relaxation in VASP, 6 runs (99 to 102 atoms): 265 to 745 s each on 16 vCPUs (AMD EPYC, Intel Xeon).", "r²SCAN response to a field in VASP, 4 runs (99 to 102 atoms): 1,126 to 2,576 s each on 16 vCPUs (AMD EPYC).", "r²SCAN response to a field in VASP (again, by damped steps, as the Born charges had missed their sum rule), 2 runs (99 to 102 atoms): 1,603 to 2,637 s each on 16 vCPUs (AMD EPYC).", "r²SCAN+rVV10 force constants in VASP, 4 runs (99 to 102 atoms): 742 to 1,087 s each on 16 vCPUs (AMD EPYC).", "r²SCAN+rVV10 elastic constants in VASP, 6 runs (99 to 102 atoms): 746 to 1,280 s each on 16 vCPUs (AMD EPYC, Intel Xeon).", "HSE06 levels in VASP, 4 runs (99 to 102 atoms): 184 to 221 s each on 16 vCPUs (AMD EPYC, Intel Xeon).", "r²SCAN optical spectrum in VASP, 4 runs (99 to 102 atoms): 570 to 839 s each on 16 vCPUs (AMD EPYC, Intel Xeon).", "melt and quench on the learned potential PET-MAD-S 1.6, 2 runs (99 atoms): 7,252 to 7,351 s each on 4 vCPUs (AMD EPYC)."]}